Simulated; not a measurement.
{"formula": "TlCu2O2", "space_group": "Imma", "property": "dielectric response", "method": {"name": "r²SCAN finite displacements for the vibrations and the Born charges, by forces and Berry phases, and HSE06 perturbation theory for the electronic permittivity, at 0 K, in its magnetic order and averaged over that order's domains", "program": "dft", "known_error": "In our tests of this method on magnetic insulators in which HSE06 gave a value, most of them with a U, the electronic permittivity was typically 5% from the measured one (12 crystals, whose mean errors reached 10%), and the static one typically 7% (15, many measured at room temperature, whose mean errors reached 21%)."}, "notes": ["Perturbation theory here doesn't take r²SCAN with spin, so the electronic permittivity is HSE06's, on the same structure.", "The indices and the reflectance, at normal incidence, hold well below the gap and above the vibrations, and the polarisability is by Clausius and Mossotti's relation. A single permittivity is a mean over directions, and the single index and the reflectance follow from the mean electronic permittivity. The principal indices are listed lowest first, and the birefringence is their spread.", "Tensors have x along a and y in the plane of a and b, and a Born tensor is that of the atom at its site's listed position, with a row for each direction of the field. An element's sites are numbered in the structure's order.", "The listed frequencies are harmonic, at Γ and transverse, with each degenerate set given once. Stability away from Γ wasn't calculated.", "The values leave out spin–orbit coupling.", "The remaining notes are on the crystal's structure and ground state.", "r²SCAN can choose the wrong magnetic order, or give one to a crystal that really has none."], "caution": "Some of these results are doubtful; see the notes after them.", "values": {"static_permittivity": 13.4, "electronic_permittivity": 7.09, "ionic_permittivity": 6.26, "refractive_index": 2.66, "principal_refractive_indices": [2.429, 2.772, 2.774], "birefringence": 0.345, "reflectance_below_the_gap": 0.206, "electronic_polarisability_Å3_per_formula_unit": 12.0, "static_permittivity_tensor": [[15.4, 0, 0], [0, 14.5, 0], [0, 0, 10.2]], "electronic_permittivity_tensor": [[7.68, 0, 0], [0, 7.7, 0], [0, 0, 5.9]], "born_charges_e": [{"site": "Tl", "mean": 2.02, "tensor": [[1.33, 0, 0], [0, 2.49, 0], [0, 0, 2.25]]}, {"site": "Cu1", "mean": 0.34, "tensor": [[-0.42, 0, 0], [0, -0.02, 0.22], [0, 0.32, 1.47]]}, {"site": "Cu2", "mean": 1.67, "tensor": [[2.53, 0, 0.54], [0, 1.96, 0], [0.4, 0, 0.51]]}, {"site": "O", "mean": -2.01, "tensor": [[-1.72, 0, 0], [0, -2.21, 0.51], [0, 0.15, -2.11]]}], "infrared_active_frequencies_cm-1": [46, 79, 83, 95, 111, 112, 158, 187, 202, 299, 438, 458, 495, 600, 620], "permittivity_that_each_adds": [2.01, 1.13, 0.2, 0.77, 0.15, 0.02, 0.0, 0.09, 0.32, 0.06, 0.53, 0.66, 0.04, 0.0, 0.29], "other_optical_frequencies_cm-1": [46, 71, 81, 104, 193, 275, 306, 434, 463, 467, 507, 547], "highest_polar_longitudinal_frequency_cm-1": 665}, "structure": {"cell": {"a": 5.498, "b": 6.1, "c": 8.956}, "sites": [["Tl", "4e", 0, 0.25, 0.6059], ["Cu", "4a", 0, 0, 0], ["Cu", "4c", 0.25, 0.25, 0.25], ["O", "8h", 0, 0.0349, 0.2018]], "relaxed_in": "r²SCAN", "starting_structure": "a measured one from the Crystallography Open Database"}, "ground_state": {"method": "r²SCAN", "program": "dft", "energy_above_hull_meV_per_atom": 0, "magnetic_order": "antiferromagnetic"}, "notes_on_the_results": {"notes": ["Of the 6.26 that the ions add to the mean permittivity, 2.01 comes from the vibration at 46 cm⁻¹ (kinetic energy 44% Cu, 43% Tl and 12% O), 1.13 from that at 79 cm⁻¹ (52% Cu and 38% Tl) and 0.77 from that at 95 cm⁻¹ (65% Cu and 29% Tl). The polar vibrations' mean frequency, weighted by what each adds and taken over inverse squares, is 70 cm⁻¹.", "The lowest optical vibration's kinetic energy is 100% Tl, and the highest one's 75% O and 25% Cu.", "Where the gap without exact exchange is narrow or closed, as it is here, HSE06's electronic permittivity can be far off.", "The structure's symmetry forbids piezoelectricity.", "For comparison, the crystal was relaxed again and calculated wholly in PBEsol, with a U of 7 eV on Cu. Its volume there is 1.5% smaller, and its space group is C2/c. Its gap on the k-mesh is then 0.99 eV. That gives a mean electronic permittivity of 8.80 and a static one of 15.1, with the lowest vibration at 46 cm⁻¹. That relaxation, and any run in PBEsol with phonons or Berry phases, count in this record's times, but not in its values.", "The remaining notes are on the crystal's structure and ground state.", "A non-collinear magnetic order, of which none was calculated, is likely to be lower.", "Without a U, the gap in r²SCAN of a compound with moments on an open d shell can be several times too narrow."]}, "run_times": {"this_property": ["r²SCAN finite-difference Γ-point phonons with their ground state (20 atoms, 75 k-points, spin-polarised): 13 min on 16 vCPUs (Intel Xeon).", "r²SCAN single point with Berry-phase polarisation, 31 runs (20 atoms, 180 k-points, spin-polarised): 47 s to 3.0 min each on 16 vCPUs, summing to 57 min.", "HSE06 single point (20 atoms, 30 k-points, spin-polarised): 89 s on 16 vCPUs (Intel Xeon).", "HSE06 DFPT permittivity and Born charges with their ground state (20 atoms, 30 k-points, further k-points of its own for the field's response, spin-polarised): 15 min on 32 vCPUs (Intel Xeon).", "PBEsol+U single point, 4 runs (20 atoms, spin-polarised): from 12 s (18 k-points, light settings) to 21 s (36 k-points) on 4 vCPUs (AMD EPYC), summing to 65 s.", "PBEsol+U single point (20 atoms, 144 k-points, spin-polarised): 30 s on 16 vCPUs (AMD EPYC).", "PBEsol+U search for the lowest filling of the orbitals, 2 runs (20 atoms, 8 k-points, spin-polarised, light settings): 14 to 25 s each on 4 vCPUs (AMD EPYC).", "PBEsol+U relaxation, 2 runs (20 atoms, spin-polarised): 12 s (32 k-points, 2 steps) and 24 s (36 k-points, 8 steps) on 16 vCPUs (AMD EPYC).", "PBEsol+U single point with band energies, 3 runs (20 atoms, 144 k-points, spin-polarised): from 32 s (bands at 30 k-points) to 64 s (bands at 151 k-points) on 16 vCPUs (AMD EPYC), summing to 2.1 min.", "PBEsol+U DFPT Γ-point phonons, permittivity and Born charges with their ground state (20 atoms, 100 k-points, further k-points of its own for the field's response, spin-polarised): 13 min on 16 vCPUs (AMD EPYC).", "Together these used 31 vCPU-hours."]}}